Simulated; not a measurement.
{"formula": "MgTe2O5", "space_group": "Pbcn", "property": "relaxed structure and ground state", "method": {"name": "PBE0", "program": "dft", "in_general": "The crystal is relaxed with density functional theory in a plane-wave PAW code, using PBE0, a hybrid functional with a quarter of exact exchange, with spin. DFT starts from a learned potential's guess (PET-MAD or PET-OMat) where that lies near the starting structure, and from the starting structure too where the guess goes far. A few collinear magnetic orders are tried wherever a moment survives, and the relaxation keeps the starting symmetry unless such an order lowers it. All this is at 0 K, for perfectly ordered crystals, without zero-point energy, spin–orbit coupling, a Hubbard U or long-range dispersion forces. Here r²SCAN relaxes each crystal first and searches its magnetic orders. PBE0 then relaxes it again on a coarser k-mesh, and its energy is corrected to the usual mesh by the change that r²SCAN shows between the two. In HSE06, where we tested it, that leaves an error of about 2 meV per atom in an insulator, and up to 20 in a metal. Where both functionals give a crystal no moments and a gap of over 0.15 eV, and r²SCAN shows that the coarser mesh displaces its structure, that is corrected in the same way.", "caveats": ["PBE0 is meant for wide gaps. In our tests, those that it put under 5 eV were 0.5 eV too wide on average, though ZnO's and AgCl's were a little too narrow."]}, "structure": {"cell": {"a": 7.304, "b": 10.729, "c": 5.973}, "sites": [["Mg", "4c", 0, 0.0586, 0.25], ["Te", "8d", 0.1355, 0.3462, 0.011], ["O", "4c", 0, 0.4365, 0.25], ["O", "8d", 0.1496, 0.065, 0.5503], ["O", "8d", 0.1894, 0.2075, 0.1862]], "relaxed_in": "PBE0", "starting_structure": "a measured one from the Crystallography Open Database", "before_relaxation": {"space_group": "Pbcn", "cell": {"a": 7.239, "b": 10.658, "c": 5.988}, "sites": [["Mg", "4c", 0, 0.0567, 0.25], ["Te", "8d", 0.1334, 0.3454, 0.01], ["O", "4c", 0, 0.4375, 0.25], ["O", "8d", 0.1494, 0.0658, 0.5487], ["O", "8d", 0.1906, 0.2054, 0.1816]]}}, "values": {"volume_Å3_per_atom": 14.63, "density_g_per_cm3": 5.1, "formation_energy_eV_per_atom": -1.481, "band_gap_eV": 4.11, "least_direct_gap_eV": 4.11, "magnetic_order": "none"}, "measured": ["Measured at 295 K: a = 7.239 Å, b = 10.658 Å and c = 5.988 Å (Weil, Acta Crystallographica E, 2005; COD 2207243). The relaxed volume is 1.3% larger. In the measured cell, the relaxed fractional coordinates put every atom within 0.04 Å of its measured place."], "notes_on_the_results": {"notes": ["Relaxed MgTe₂O₅: space group Pbcn, 32 atoms in the primitive cell, 14.63 Å³ per atom, 5.10 g/cm³", "Neighbours: Mg has 6 O (2 at 2.09, 2 at 2.10 and 2 at 2.15 Å) [MgO₆ octahedron, angles 78 to 104°]. Te has 4 O (3 at 1.85 to 1.99 and 1 at 2.39 Å) [TeO₃ trigonal pyramid]. O1 has 2 Te at 1.99 Å (122° apart). O2 has 1 Te at 1.85 Å and 2 Mg at 2.09 and 2.10 Å. O3 has 2 Te at 1.86 and 2.39 Å and 1 Mg at 2.15 Å. The shortest Mg–Mg distance is 3.24 Å.", "Formation energy: −1.481 eV per atom, from hcp Mg (space group P6_3/mmc), trigonal Te (space group P3_121) and O₂ molecules.", "Magnetism: no moments.", "r²SCAN had relaxed the crystal to 14.59 Å³ per atom.", "Band gap (PBE0): 4.11 eV, direct, at Γ. On this structure r²SCAN's gap is 2.77 eV, and direct. PBE0 is meant for wide gaps. In our tests, those that it put under 5 eV were 0.5 eV too wide on average, though ZnO's and AgCl's were a little too narrow."]}, "run_times": {"this_calculation": ["The learned potential PET-MAD, first guess at the structure, which DFT may not use (32 atoms): 9 s on 4 vCPUs (AMD EPYC).", "r²SCAN single point, 2 runs (32 atoms): 9 s (18 k-points) and 31 s (24 k-points, spin-polarised) on 4 vCPUs (AMD EPYC).", "r²SCAN single point, 2 runs (32 atoms, 80 k-points): 7 to 8 s each on 16 vCPUs (AMD EPYC).", "r²SCAN relaxation (32 atoms, 24 k-points, 7 steps): 25 s on 16 vCPUs (Intel Xeon).", "PBE0 relaxation (32 atoms, 18 k-points, 6 steps): 1.7 min on 16 vCPUs (AMD EPYC).", "r²SCAN single point with band energies (32 atoms, 24 k-points, bands at 57 k-points): 11 s on 16 vCPUs (AMD EPYC).", "r²SCAN single point with band energies (32 atoms, 24 k-points, bands at 4 k-points): 29 s on 4 vCPUs (AMD EPYC).", "PBE0 single point with band energies (32 atoms, 24 k-points, bands at 1 k-point): 45 s on 16 vCPUs (AMD EPYC).", "Together these used 58 vCPU-minutes."]}}